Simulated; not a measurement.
{"formula": "RbCoUS3", "space_group": "Cmcm", "property": "relaxed structure and formation energy", "method": {"name": "r²SCAN", "program": "dft", "known_error": "On compounds of Pa to Cm in our tests, with or without rVV10, it missed over 50 measured formation enthalpies by 0.07 to 0.08 eV per atom and 147 volumes by 2.2% on average. Its competing phases and elements may have used any of our builds. Put on one zero, their energies agreed within 0.13 meV per atom in nine of ten, but about one magnetic run in fifty ended in another state."}, "notes": ["A learned potential took the relaxation's first steps, and DFT finished it. No distortion of lower symmetry was looked for, except any that an order of spins or orbitals brings, so the crystal may be unstable against one.", "In our tests the cohesive energies of 22 transition metals missed by 0.4 eV per atom on average, and a compound carries its elements' errors in proportion.", "In our tests the cohesive energies of Th to Cm missed by up to 1 eV per atom.", "The states at the Fermi level are averaged over about 0.1 eV.", "A label such as S1 counts that element's sites, in the structure's order.", "A partly filled 5f shell has several states in r²SCAN, and a calculation can end in one that is up to 0.1 eV per atom above the lowest, with another gap and another ranking of the magnetic orders.", "The moments on uranium are the spins alone, without the orbital moment, which opposes the spin and is usually as large or larger. The real moments on uranium, and their order, may be quite different, or they may vanish.", "Uranium has no stable isotope, so this crystal is radioactive.", "Without a U, r²SCAN can turn an insulating sulfide or selenide with moments into a metal, as r²SCAN did GaV₄S₈ in our tests, though most such metals had no gap in HSE06 either.", "r²SCAN can give a metal moments that are too large, or that the real one lacks, and can choose the wrong order."], "caution": "Some of these results are doubtful; see the notes after them.", "values": {"formation_energy_eV_per_atom": -1.47, "cohesive_energy_eV_per_atom": 4.77, "band_gap_eV": 0.0, "states_at_fermi_level_per_eV_per_atom": 0.26, "unenhanced_sommerfeld_coefficient_mJ_per_K2_per_mol_of_atoms": 0.61, "density_g_per_cm3": 5.28, "volume_Å3_per_atom": 25.08, "magnetic_order": "ferrimagnetic", "kind_of_order_is_decided_in_this_method": false, "net_moment_μB_per_formula_unit": 0.0, "dimensions_of_bonding": 3, "is_polar": false, "nearest_neighbours_Å": {"Co–S": 2.27, "U–S": 2.71, "Rb–S": 3.34}, "neighbours": {"Rb": "8 S (2 at 3.34, 4 at 3.49 and 2 at 3.66 Å)", "Co": "4 S (2 at 2.27 and 2 at 2.41 Å) and 4 U at 3.31 Å [CoS₄ tetrahedron, angles 107 to 118°]", "U": "6 S (2 at 2.71 and 4 at 2.73 Å) and 4 Co at 3.31 Å [US₆ octahedron]", "S1": "2 Co at 2.41 Å (110° apart), 2 U at 2.71 Å and 2 Rb at 3.34 Å", "S2": "1 Co at 2.27 Å, 2 U at 2.73 Å and 3 Rb (2 at 3.49 and 1 at 3.66 Å)"}, "shortest_distances_of_other_pairs_Å": {"Rb–Co": 3.84, "Rb–Rb": 3.94, "Co–Co": 3.94, "U–U": 3.94}}, "structure": {"cell": {"a": 3.944, "b": 14.72, "c": 10.37}, "sites": [["Rb", "4c", 0, 0.2642, 0.25], ["Co", "4c", 0, 0.5408, 0.25], ["U", "4a", 0, 0, 0], ["S", "4c", 0, 0.9472, 0.25], ["S", "8f", 0, 0.3796, 0.5624]], "relaxed_in": "r²SCAN", "before_relaxation": {"source": "a calculated one from the Alexandria database", "left_out_as_compressed": true, "compared_with": "the relaxed cell, which is over 3% larger"}}, "notes_on_the_results": {"notes": ["Another order lies about as low in the rougher runs, and the net moment is small, so the kind of order isn't decided.", "Through its 4 S, Co shares edges with 4 U, and corners with 2 Co (Co–S–Co 110°). Through its 6 S, U shares edges with 4 Co and 2 U, and corners with 2 U (U–S–U 147°). That count leaves out Rb.", "The formation energy is relative to bcc Rb, ferromagnetic fcc Co (lower in r²SCAN than its usual form), α-U and orthorhombic S₈.", "No energy above the hull was calculated in this method.", "Its electrons could fill whole bands, but these overlap the next by at least 0.92 eV. r²SCAN puts the filled 5f levels of uranium too high and the empty ones too low, which can close a gap, and then makes its magnetic order unreliable.", "The d and f electrons can settle in several states here, and a plain start needn't reach the lowest. So after a first relaxation and search of the magnetic orders, the DFT code searched for it, on coarse settings and with no symmetry imposed. The r²SCAN structure and order were then found again, starting from that search's orbitals. A lower state may still exist, as in a larger cell. Each search of the orbitals was also tried with a negligible U, of 10⁻⁶ eV, which can change where it ends. The crystal isn't compared with competing phases, since their orbitals weren't searched in that way. The ground state wasn't run with spin–orbit coupling, since such a run can't be started from chosen orbitals here."]}, "run_times": {"relaxation_and_ground_state": ["The learned potential PET-OMat, first guess at the structure, which DFT may not use (12 atoms): 8 s on 4 vCPUs (AMD EPYC).", "r²SCAN single point, 24 runs: from 34 s (12 atoms, 120 k-points, light settings) to 77 min (24 atoms, 160 k-points, spin-polarised) on 4 vCPUs (Intel Xeon), summing to 2.5 h.", "r²SCAN single point, 5 runs (spin-polarised, light settings): from 15 s (12 atoms, 120 k-points) to 22 min (24 atoms, 72 k-points) on 16 vCPUs, summing to 64 min.", "r²SCAN relaxation, 6 runs (spin-polarised): from 67 s (12 atoms, 81 k-points, 6 steps) to 2.7 min (12 atoms, 320 k-points, 6 steps) on 16 vCPUs, summing to 10 min.", "r²SCAN relaxation, 3 runs (spin-polarised, 6 steps): from 5.2 min (12 atoms, 144 k-points) to 31 min (24 atoms, 72 k-points) on 4 vCPUs (Intel Xeon), summing to 43 min.", "r²SCAN single point, 4 runs (12 atoms, 120 k-points, light settings): from 20 s to 56 s (spin-polarised) on 4 vCPUs (Intel Xeon), summing to 2.8 min.", "r²SCAN single point, 16 runs (spin-polarised): from 10 s (24 atoms, 60 k-points, light settings) to 74 s (24 atoms, 72 k-points, light settings) on 16 vCPUs, summing to 6.5 min.", "r²SCAN search for the lowest filling of the orbitals, 6 runs (12 atoms, 10 k-points, spin-polarised, light settings): 36 s to 2.4 min each on 4 vCPUs (Intel Xeon), summing to 9.2 min.", "r²SCAN single point with band energies, 2 runs (12 atoms, 320 k-points, spin-polarised): 3.7 min (bands at 13 k-points) and 4.6 min (bands at 160 k-points) on 4 vCPUs (Intel Xeon).", "Together these used 35 vCPU-hours."]}}